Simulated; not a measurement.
{"formula": "TiPd4Sn", "space_group": "C2/m", "property": "relaxed structure and formation energy", "method": {"name": "r²SCAN", "program": "dft", "known_error": "On alloys and other crystals with few anions or none in our tests, it missed measured formation enthalpies by 0.05 eV per atom and volumes by 1.5% on average. Its competing phases and elements may have used any of our builds. Put on one zero, their energies agreed within 0.13 meV per atom in nine of ten, but about one magnetic run in fifty ended in another state."}, "notes": ["A learned potential took the relaxation's first steps, and DFT finished it. No distortion of lower symmetry was looked for, except any that an order of spins or orbitals brings, so the crystal may be unstable against one.", "The values with spin–orbit coupling rest on a further run, with no atom moved. All the others leave it out.", "The hull is built from a list of measured and predicted phases of these elements, in the same method. Most of those were relaxed by a learned potential and then loosely by DFT, which in a few left the potential's cell as it was.", "In our tests the cohesive energies of 22 transition metals missed by 0.4 eV per atom on average, and a compound carries its elements' errors in proportion.", "The states at the Fermi level are averaged over about 0.1 eV.", "A label such as Pd1 counts that element's sites, in the structure's order.", "The formation energy is relative to ω-Ti (lower in r²SCAN than its usual form), fcc Pd (ferromagnetic in r²SCAN, unlike the real metal; the moments lower that metal by about 10 meV per Pd atom) and grey Sn.", "Our list of phases has no other structure of this formula, so none was compared.", "r²SCAN puts grey tin, the reference for Sn, about 0.1 eV per atom too far below white tin, the metal (against the real difference in Mehl et al., arXiv:2010.07168). So a metal's formation energy can be about 0.1 eV too high for each Sn atom, as our fit to measured intermetallics also finds, with a wide scatter. That changes its energy above the hull only where elemental Sn is a competing phase."], "structure": {"cell": {"a": 9.063, "b": 3.742, "c": 5.906, "beta": 108.69}, "sites": [["Ti", "2a", 0, 0, 0], ["Pd", "4i", 0.3362, 0, 0.155], ["Pd", "4i", 0.3396, 0, 0.6788], ["Sn", "2c", 0, 0, 0.5]], "relaxed_in": "r²SCAN", "before_relaxation": {"source": "a calculated one from the Alexandria database", "space_group": "C2/m", "cell": {"a": 9.125, "b": 3.797, "c": 5.914, "beta": 108.36}, "sites": [["Ti", "2a", 0, 0, 0], ["Pd", "4i", 0.3357, 0, 0.1546], ["Pd", "4i", 0.3401, 0, 0.6778], ["Sn", "2c", 0, 0, 0.5]]}}, "values": {"formation_energy_eV_per_atom": -0.575, "energy_above_hull_meV_per_atom": 39, "cohesive_energy_eV_per_atom": 4.63, "band_gap_eV": 0.0, "states_at_fermi_level_per_eV_per_atom": 0.53, "unenhanced_sommerfeld_coefficient_mJ_per_K2_per_mol_of_atoms": 1.25, "density_g_per_cm3": 10.37, "volume_Å3_per_atom": 15.81, "magnetic_order": "none", "formation_energy_with_spin_orbit_eV_per_atom": -0.571, "band_gap_with_spin_orbit_eV": 0.0, "states_at_fermi_level_with_spin_orbit_per_eV_per_atom": 0.53, "dimensions_of_bonding": 3, "is_polar": false, "nearest_neighbours_Å": {"Ti–Pd": 2.72, "Pd–Sn": 2.78}, "neighbours": {"Ti": "10 Pd (4 at 2.72, 4 at 2.73 and 2 at 2.89 Å) and 2 Sn at 2.95 Å [cuboctahedron]", "Pd1": "3 Ti (2 at 2.72 and 1 at 2.89 Å), 7 Pd at 2.73 to 3.08 Å and 2 Sn at 2.81 Å [cuboctahedron]", "Pd2": "2 Ti at 2.73 Å, 3 Sn (2 at 2.78 and 1 at 2.92 Å) and 7 Pd at 2.78 to 3.08 Å [cuboctahedron]", "Sn": "10 Pd (4 at 2.78, 4 at 2.81 and 2 at 2.92 Å) and 2 Ti at 2.95 Å [cuboctahedron]"}, "shortest_distances_of_other_pairs_Å": {"Ti–Ti": 3.74, "Sn–Sn": 3.74}, "lowest_mixture_of_other_formulas": [{"formula": "TiPd3Sn", "space_group": "Cmcm", "share_of_atoms": 0.417, "formation_energy_eV_per_atom": -0.63, "structure_is_from": "Alexandria"}, {"formula": "TiPd3", "space_group": "P6_3/mmc", "share_of_atoms": 0.333, "formation_energy_eV_per_atom": -0.658, "structure_is_from": "the Materials Project"}, {"formula": "Pd2Sn", "space_group": "Pnma", "share_of_atoms": 0.25, "formation_energy_eV_per_atom": -0.528, "structure_is_from": "the Materials Project"}], "energy_above_that_mixture_meV_per_atom": 39}, "notes_on_the_results": {"notes": ["No lower state came from starting with parallel or opposed spins."]}, "run_times": {"relaxation_and_ground_state": ["The learned potential PET-MAD, first guess at the structure, which DFT may not use (6 atoms): 11 s on 4 vCPUs (AMD EPYC).", "r²SCAN single point, 9 runs (6 atoms): from 10 s (400 k-points, light settings) to 26 s (972 k-points) on 4 vCPUs (AMD EPYC), summing to 2.4 min.", "r²SCAN single point, 5 runs (12 atoms, 200 k-points, spin-polarised, light settings): 12 to 17 s each on 16 vCPUs (AMD EPYC), summing to 72 s.", "r²SCAN relaxation (6 atoms, 450 k-points, 9 steps): 14 s on 16 vCPUs (AMD EPYC).", "r²SCAN single point with band energies (6 atoms, 576 k-points, bands at 596 k-points): 11 s on 16 vCPUs (AMD EPYC).", "r²SCAN single point with density of states (6 atoms, 240 k-points, 1,920-point k-mesh for the density of states): 8 s on 16 vCPUs (AMD EPYC).", "r²SCAN+SOC single point with density of states (6 atoms, 240 k-points, 1,920-point k-mesh for the density of states): 24 s on 16 vCPUs (AMD EPYC).", "Together these used 45 vCPU-minutes."]}}